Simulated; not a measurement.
{"formula": "Bi2Cu2ZrO4S2", "space_group": "I4/mmm", "property": "effective masses", "method": {"name": "r²SCAN without spin–orbit coupling or phonons, as the bare bands' conductivity masses, averaged over each edge's carriers at 300 K", "program": "The DFT code and BoltzTraP2 26.3.1", "known_error": "Without spin–orbit coupling, masses in compounds of Tl, Pb, Bi, Po or At can be far off, and in our tests on two lead chalcogenides were about four times the measured ones or more."}, "notes": ["A carrier's mass is the harmonic mean over directions.", "The distance to the next band is the least at one k-point, among the states within 0.1 eV of the edge.", "Spin–orbit coupling on its heavy atoms can change the masses markedly.", "Coordinates of k are in the reciprocal axes of the conventional cell.", "The remaining notes are on the crystal's structure and ground state.", "r²SCAN binds monovalent Cu in oxides too weakly against divalent Cu and the metal, by about 0.1 eV for each Cu atom in our test against measurement. So it makes Cu₂O unstable against CuO and Cu, though the real one is stable.", "The ground state's two gaps alone don't show whether spin–orbit coupling has inverted the bands.", "r²SCAN puts Cu's and Ag's filled d levels too high, so such a compound's gap is typically 0.8 to 1.5 eV too narrow, and can close.", "With spin–orbit coupling a gap in r²SCAN is usually too narrow, unless the bands are inverted, so it needn't be nearer the real one than the gap without."], "values": {"electron_mass_mₑ": 0.3, "electron_masses_by_direction_mₑ": {"in the ab plane": 0.24, "along c": 0.57}, "electron_density_of_states_mass_mₑ": 0.31, "effective_density_of_conduction_states_at_300_K_per_cm3": 4.3e+18, "conduction_bottom_at": "Γ", "distance_to_the_next_conduction_band_eV": 0.85, "hole_mass_mₑ": 1.0, "hole_masses_by_direction_mₑ": {"in the ab plane": 0.87, "along c": 1.7}, "hole_density_of_states_mass_mₑ": 3.1, "effective_density_of_valence_states_at_300_K_per_cm3": 1.4e+20, "valence_top_at": "near k = (0.17, 0.15, 1)", "distance_to_the_next_valence_band_eV": 0.44}, "structure": {"cell": {"a": 3.74, "c": 22.87}, "sites": [["Bi", "4e", 0, 0, 0.3878], ["Cu", "4d", 0, 0.5, 0.25], ["Zr", "2a", 0, 0, 0], ["O", "8g", 0, 0.5, 0.0546], ["S", "4e", 0, 0, 0.1852]], "relaxed_in": "r²SCAN", "starting_structure": "a calculated one from the Alexandria database"}, "ground_state": {"method": "r²SCAN", "program": "dft", "energy_above_hull_meV_per_atom": 40, "magnetic_order": "none"}, "run_times": {"this_property": ["r²SCAN single point with band energies, 2 runs (11 atoms, 144 k-points): 9 s (bands at 1 k-point) and 15 s (bands at 45 k-points) on 4 vCPUs (AMD EPYC).", "r²SCAN single point with band energies, 5 runs (11 atoms, 144 k-points): from 10 s (bands at 151 k-points) to 15 s (bands at 320 k-points) on 16 vCPUs (AMD EPYC), summing to 64 s.", "BoltzTraP2, band interpolation and Boltzmann transport (11 atoms, 3 bands, 580 irreducible k-points): 24 s on 4 vCPUs (AMD EPYC).", "Together these used 20 vCPU-minutes."]}}